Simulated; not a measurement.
{"formula": "Cs4RuO5", "space_group": "C2", "property": "band gap", "method": {"name": "HSE06, without phonons or spin–orbit coupling", "program": "dft", "known_error": "In our one test on a magnet of a 4d or 5d metal HSE06's gap was about 2 eV wider than the measured one, and in 44 magnetic insulators of 3d metals it missed by 0.7 eV on average."}, "notes": ["Whether the gap is direct is judged in the zone of the magnetic cell, which is twice as large as the crystal's primitive cell and folds its bands.", "Excitations within a partly filled d shell can absorb light far below this gap.", "The remaining notes are on the crystal's structure and ground state.", "r²SCAN can choose the wrong magnetic order, or give one to a crystal that really has none."], "caution": "The crystal's structure or ground state is in some doubt; see the notes after the results.", "structure": {"cell": {"a": 11.807, "b": 6.276, "c": 8.13, "beta": 128.82}, "sites": [["Cs", "4c", 0.1167, 0, 0.8318], ["Cs", "4c", 0.1939, 0.5409, 0.5923], ["Ru", "2a", 0, 0.5038, 0], ["O", "2a", 0, 0.2175, 0], ["O", "4c", 0.0702, 0.5021, 0.8361], ["O", "4c", 0.1624, 0.6446, 0.2121]], "relaxed_in": "r²SCAN", "starting_structure": "a calculated one from the Alexandria database"}, "values": {"band_gap_eV": 2.58, "gap_type": "indirect", "least_direct_gap_eV": 2.63}, "ground_state": {"method": "r²SCAN", "program": "dft", "energy_above_hull_meV_per_atom": 0, "band_gap_eV": 1.31, "magnetic_order": "antiferromagnetic"}, "notes_on_the_results": {"notes": ["The remaining notes are on the crystal's structure and ground state.", "The crystal's relaxation began in space group I4 with 10 atoms in the primitive cell, and didn't keep that symmetry.", "Learned potentials relaxed some other structures of this formula and put them higher, and DFT didn't calculate them, so one may still be lower.", "The ground state leaves out spin–orbit coupling, which is strong on Ru, and can change or remove the moments, and with them the order and any gap."]}, "run_times": {"this_property": ["HSE06 single point with band energies (20 atoms, 18 k-points, bands at 8 k-points, spin-polarised): 2.4 min on 16 vCPUs (Intel Xeon).", "PBEsol+U single point (20 atoms, 6 k-points, spin-polarised): 16 s on 4 vCPUs (Intel Xeon).", "PBEsol+U single point (20 atoms, 6 k-points, spin-polarised): 6 s on 16 vCPUs (Intel Xeon).", "PBEsol+U search for the lowest filling of the orbitals (20 atoms, 6 k-points, spin-polarised, light settings): 16 s on 4 vCPUs (Intel Xeon).", "HSE06 single point with band energies (20 atoms, 18 k-points, bands at 8 k-points, spin-polarised): 21 min on 16 vCPUs (Intel Xeon).", "Together these used 6.3 vCPU-hours."]}}